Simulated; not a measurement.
{"formula": "Li3P", "space_group": "P6_3/mmc", "property": "point defect", "of": {"defect": "Se on P's site"}, "method": {"name": "r²SCAN supercell at one k-point, searched from several starting structures in PBEsol, corrected for its size, and set against HSE06's band edges", "program": "VASP 6.6.1, with our DFT code for the band edges and the permittivity, and pydefect 0.10.1 for the correction"}, "notes": ["Charges from +1 to −1 were calculated, in a supercell of 64 atoms whose images lie 10.5 Å apart. There, at one mean-value k-point, away from Γ, VASP relaxed ten defect structures with PBEsol, and then, with r²SCAN, the best at each charge that the defect held. A relaxation stops, often at its first step in the second functional, once it is predicted to gain under 4 meV more in the first or 8 meV in the second, and that gain is counted. One that runs out of steps may have up to 50 meV left. The size correction (after Kumagai and Oba) uses a static permittivity of 10.9 to 11.0 by axis.", "Aligned by the mean electrostatic potential, HSE06's valence-band top lies 0.32 eV below r²SCAN's, and its conduction-band bottom 0.13 eV below r²SCAN's, whose gap is 1.11 eV with the supercell's settings. Unless it is said below, a deep level stays put while those edges move, so its depth changes by that edge's shift.", "Only the nearest neighbours are listed, so longer bonds may be left out."], "caution": "Some of these results are doubtful; see the notes after them.", "structure": {"cell": {"a": 4.229, "c": 7.557}, "sites": [["Li", "2b", 0, 0, 0.25], ["Li", "4f", "1/3", "2/3", 0.5843], ["P", "2c", "1/3", "2/3", 0.25]], "relaxed_in": "r²SCAN", "starting_structure": "a measured one from the Crystallography Open Database"}, "values": {"host_band_gap_eV": 1.3, "stable_charges": [1, 0], "transition_levels": [{"charges": "+1/0", "above_valence_band_eV": 1.27, "below_conduction_band_eV": 0.04, "kind": "shallow donor"}], "formation_energy_with_fermi_level_at_valence_band_top_eV": {"+1": -1.08, "0": 0.18}, "formation_energy_with_fermi_level_in_mid_gap_eV": -0.43, "growth_for_these_energies": {"favours_the_defect": "most", "chemical_potentials_from_elements_at_0_K_eV": {"Se": -4.29, "P": -3.19}, "in_equilibrium_with": ["elemental Li", "solid Li₂Se from the Materials Project"]}}, "ground_state": {"method": "r²SCAN", "program": "our DFT code", "energy_above_hull_meV_per_atom": 0, "magnetic_order": "none"}, "notes_on_the_results": {"notes": ["The level (+1/0) is shallow: no deeper state of its electron was found by a search that began in PBEsol, and a hydrogen-like model with a calculated band mass of 0.32 free-electron masses binds it by roughly 0.036 eV.", "At a charge of +1, it has 11 Li at 2.50 to 2.88 Å, where P had 11 Li at 2.44 to 2.74 Å.", "At a charge of −1 the extra electrons spread widely from each of the search's usual starting structures that settled in PBEsol, whose conduction band lies too low. So four distorted starting structures were relaxed again at a k-point where that band lies 0.78 eV higher. None gave a settled structure with those electrons localised in the gap. A DX centre isn't ruled out.", "With the Fermi level less than 1.08 eV above the valence-band top its energy is below zero, so it would form until it had pushed the Fermi level back.", "The remaining notes are on the crystal's structure and ground state.", "Learned potentials relaxed some other structures of this formula and put them higher, and DFT didn't calculate them, so one may still be lower.", "At its size, the gap in r²SCAN is typically 20 to 40% too narrow, by our tests, and can be under half the real one."], "on_the_method": {"known_error": "Twenty donors' levels were 0.15 eV from measured ones on average, but the seven deeper than 0.1 eV were 0.4 off and the worst 1.4; formation energies were 0.5 eV off for Schottky and Frenkel pairs, nearly all in halides, and a like calculation of neutral oxygen vacancies was 0.8 eV off."}}, "run_times": {"this_property": ["Our DFT code, r²SCAN single point (8 atoms, 108 k-points): 4 s on 4 vCPUs (Intel Xeon).", "Our DFT code, HSE06 single point with band energies (8 atoms, 196 k-points, bands at 2 k-points): 25 s on 16 vCPUs (Intel Xeon).", "Our DFT code, r²SCAN single point with band energies (8 atoms, 196 k-points, bands at 4 k-points): 6 s on 4 vCPUs (Intel Xeon).", "Our DFT code, r²SCAN DFPT Γ-point phonons, permittivity and Born charges with their ground state (8 atoms, 196 k-points, further k-points of its own for the field's response): 17 s on 16 vCPUs (Intel Xeon).", "pydefect, finite-size charge corrections, 9 runs: 2 to 3 s each on 4 vCPUs (AMD EPYC), summing to 21 s.", "Its runs, timed or not, include those on the perfect crystal, and any on an element, but not those behind its hull of competing phases."]}}